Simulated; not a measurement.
{"formula": "Y2GaSn", "space_group": "P2_1/m", "property": "relaxed structure and formation energy", "method": {"name": "r²SCAN", "program": "dft", "known_error": "On alloys and other crystals with few anions or none in our tests, it missed measured formation enthalpies by 0.05 eV per atom and volumes by 1.5% on average. Its competing phases and elements may have used any of our builds. Put on one zero, their energies agreed within 0.13 meV per atom in nine of ten, but about one magnetic run in fifty ended in another state."}, "notes": ["A learned potential took the relaxation's first steps, and DFT finished it. No distortion of lower symmetry was looked for, except any that an order of spins or orbitals brings, so the crystal may be unstable against one.", "The values with spin–orbit coupling rest on a further run, with no atom moved. All the others leave it out.", "The hull is built from a list of measured and predicted phases of these elements, in the same method. Most of those were relaxed by a learned potential and then loosely by DFT, which in a few left the potential's cell as it was.", "In our tests the cohesive energies of 22 transition metals missed by 0.4 eV per atom on average, and a compound carries its elements' errors in proportion.", "The states at the Fermi level are averaged over about 0.1 eV.", "A label such as Y1 counts that element's sites, in the structure's order.", "The formation energy is relative to hcp Y (ferromagnetic in r²SCAN, unlike the real metal; the moments lower that metal by about 40 meV per Y atom), α-Ga and grey Sn.", "Our list of phases has no other structure of this formula, so none was compared.", "r²SCAN puts grey tin, the reference for Sn, about 0.1 eV per atom too far below white tin, the metal (against the real difference in Mehl et al., arXiv:2010.07168). So a metal's formation energy can be about 0.1 eV too high for each Sn atom, as our fit to measured intermetallics also finds, with a wide scatter. That changes its energy above the hull only where elemental Sn is a competing phase."], "structure": {"cell": {"a": 5.996, "b": 4.134, "c": 8.7, "beta": 107.64}, "sites": [["Y", "2e", 0.1977, 0.25, 0.4256], ["Y", "2e", 0.7186, 0.25, 0.9363], ["Ga", "2e", 0.1216, 0.25, 0.7923], ["Sn", "2e", 0.6268, 0.25, 0.2891]], "relaxed_in": "r²SCAN", "before_relaxation": {"source": "a calculated one from the Open Quantum Materials Database", "space_group": "P2_1/m", "cell": {"a": 6.013, "b": 4.154, "c": 8.7, "beta": 107.89}, "sites": [["Y", "2e", 0.1982, 0.25, 0.4254], ["Y", "2e", 0.719, 0.25, 0.936], ["Ga", "2e", 0.1213, 0.25, 0.793], ["Sn", "2e", 0.6259, 0.25, 0.2896]]}}, "values": {"formation_energy_eV_per_atom": -0.83, "energy_above_hull_meV_per_atom": 8, "cohesive_energy_eV_per_atom": 4.41, "band_gap_eV": 0.0, "states_at_fermi_level_per_eV_per_atom": 0.65, "unenhanced_sommerfeld_coefficient_mJ_per_K2_per_mol_of_atoms": 1.52, "density_g_per_cm3": 5.92, "volume_Å3_per_atom": 25.69, "magnetic_order": "none", "formation_energy_with_spin_orbit_eV_per_atom": -0.831, "band_gap_with_spin_orbit_eV": 0.0, "states_at_fermi_level_with_spin_orbit_per_eV_per_atom": 0.65, "dimensions_of_bonding": 3, "is_polar": false, "nearest_neighbours_Å": {"Ga–Sn": 2.77, "Y–Ga": 3.04}, "neighbours": {"Y1": "3 Ga (2 at 3.06 and 1 at 3.36 Å), 4 Sn (1 at 3.14, 2 at 3.16 and 1 at 3.27 Å) and 2 Y at 3.66 Å", "Y2": "4 Ga (1 at 3.04, 2 at 3.07 and 1 at 3.42 Å), 3 Sn (2 at 3.15 and 1 at 3.28 Å) and 6 Y (2 at 3.76, 2 at 3.82 and 2 at 3.92 Å)", "Ga": "2 Sn at 2.77 Å and 7 Y at 3.04 to 3.42 Å", "Sn": "2 Ga at 2.77 Å (96° apart) and 7 Y at 3.14 to 3.28 Å"}, "lowest_mixture_of_other_formulas": [{"formula": "Y4Sn3", "space_group": "I-43d", "share_of_atoms": 0.583, "formation_energy_eV_per_atom": -0.887, "structure_is_by_analogy": true}, {"formula": "YGa2", "space_group": "P6/mmm", "share_of_atoms": 0.25, "formation_energy_eV_per_atom": -0.773, "structure_is_from": "the Materials Project"}, {"formula": "YGa", "space_group": "Cmcm", "share_of_atoms": 0.167, "formation_energy_eV_per_atom": -0.764, "structure_is_from": "the Materials Project"}], "energy_above_that_mixture_meV_per_atom": 8}, "notes_on_the_results": {"notes": ["The relaxed crystal is itself among the listed phases, one from OQMD.", "No lower state came from starting with parallel or opposed spins. The first, coarse run had moments, which died in the relaxation."]}, "run_times": {"relaxation_and_ground_state": ["The learned potential PET-MAD, first guess at the structure, which DFT may not use (8 atoms): 11 s on 4 vCPUs (AMD EPYC).", "r²SCAN single point, 8 runs (8 atoms): from 10 s (168 k-points, light settings) to 37 s (168 k-points, spin-polarised, light settings) on 4 vCPUs (AMD EPYC), summing to 3.4 min.", "r²SCAN single point, 3 runs: from 11 s (8 atoms, 420 k-points) to 14 s (16 atoms, 84 k-points, spin-polarised, light settings) on 16 vCPUs (AMD EPYC), summing to 39 s.", "r²SCAN relaxation, 2 runs (8 atoms, 200 k-points, spin-polarised, 5 steps): 34 to 38 s each on 16 vCPUs (AMD EPYC).", "r²SCAN single point with band energies (8 atoms, 240 k-points, bands at 306 k-points): 15 s on 16 vCPUs (AMD EPYC).", "r²SCAN single point with density of states (8 atoms, 96 k-points, 768-point k-mesh for the density of states): 9 s on 16 vCPUs (AMD EPYC).", "r²SCAN+SOC single point with density of states (8 atoms, 96 k-points, 768-point k-mesh for the density of states): 34 s on 16 vCPUs (AMD EPYC).", "Together these used 59 vCPU-minutes."]}}